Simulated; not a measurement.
{"title": "SiH₂(g) → SiH₂*, at a bare C atom on otherwise H-covered 4H-SiC(000-1)", "sort": "addition to dangling bonds", "process": "epitaxy on 4H-SiC from the vapour, or its doping, pretreatment or contamination", "equation": "SiH₂(g) → SiH₂*", "surface": "H-covered 4H-SiC(000-1): the face that ends in C. Each dangling bond bears H, except at the reacting site. The site is two neighbouring top atoms (C and C), of which the first bears nothing and the second H. The step takes place at the first of those two atoms. What it costs to uncover a site isn't counted. In the equation, * marks a group on the surface.", "molecules": ["silylene"], "series": [{"series": "addition to dangling bonds, as the reaction changes (crystal: 4H-SiC; face: (000-1); cover of the other sites: H; other atom's group: H; at a bare C atom)", "what_changes": "the reaction", "here": "SiH₂(g) → SiH₂*"}, {"series": "addition to dangling bonds, as the face changes (reaction: SiH₂(g) → SiH₂*; crystal: 4H-SiC; cover of the other sites: H; other atom's group: H)", "what_changes": "the face", "here": "(000-1), at a bare C atom"}], "method": {"slab": "The slab has 8 atomic layers, and was built at the bulk's r²SCAN+rVV10 lattice constants. Its lowest two layers are held, as is the underside's ending of H. The top's reconstruction and cover were chosen, and weren't tested against others. For this record DFT relaxed all but the 36 held atoms of the slab's 119 (Si₄₈C₄₈H₂₃), in a periodic cell of 10.65 by 10.65 Å at 120° (0.98 nm²) that is 25 Å high.", "dft": "Plane-wave PAW DFT in our DFT code, with a cutoff of 510 eV (around which the plane waves fade out), a 2×2 mesh of k-points shifted from Γ by 0.5 and 0.5 of a step, Gaussian smearing of 0.02 eV and a dipole correction. Each gas is one molecule in a box, at the same cutoff. Structures were converged on r²SCAN+rVV10's own forces, to 0.03 eV/Å unless a doubt says otherwise, by our optimiser, in which a learned potential only chooses the next point. Each energy is then a single point with a search for lower electronic states, magnetic ones included. The values in HSE06-D3(BJ), rev-vdW-DF2, RPBE and ωB97M-V are such single points on r²SCAN+rVV10's structures, and not those methods' own minima or saddles. RPBE has no dispersion term, so can put a state that dispersion binds, as it does a large adsorbed molecule, far too high.", "search": "Paths were searched with the potential PET-MAD (PET-MAD-S 1.6, learned from r²SCAN without spin), with D3(BJ) added. From 1 choice of reacting atoms it relaxed 80 poses with the bonds half made, tried to climb from 11 of them to saddles, and drove the bonds from 10 other starts, and found 10 paths, repeats included. One of the lowest paths was then tried in DFT. A lower path, or another reaction altogether, may exist. Any barrier between the gas and the path's start wasn't searched for in DFT.", "clusters": "A value “on a cluster” is the slab's in ωB97M-V, plus the named method's less ωB97M-V's on CH11Si4, which is cut from each structure around the reacting atoms, with H on its 9 cut bonds. A gas is its own cluster. Those runs are our DFT code's, all-electron and scalar-relativistic, with the functionals in x2c-TZVPPall with added diffuse functions, and with no counterpoise correction. CCSD(T) is on restricted Hartree–Fock orbitals, with a frozen core and frozen natural orbitals, in x2c-TZVPPall, and MP2 adds the step to x2c-QZVPPall with diffuse functions, without extrapolating. Whatever the cluster leaves out, such as most of a molecule's binding by dispersion, stays the hybrid's. As a test of the cut, the change from r²SCAN+rVV10 to ωB97M-V in the reaction energy differs by 0.11 eV between cluster and slab, or 3% of that value.", "zero_point_terms": "They are harmonic, from the vibrations of 7 atoms at and around the reacting bonds, with all the others held. Each is for r²SCAN+rVV10's own states, and needn't suit a method whose value is between others.", "warnings": "The optimiser's points go through the program's interface for dynamics, which can warn of a trajectory's energy whenever the search jumps to an unrelated structure. A real change of electronic state at a given structure shows against its single point, and is then listed as a doubt."}, "known_errors": ["This sort of step missed our check against measurements. Against the measured activation energy of acetylene's sticking on Si(001), with zero-point terms added and the lowest of our mechanisms, r²SCAN+rVV10 was 0.50 eV too low (311% of its size). On the same structures the error was 0.48 eV (302%) in HSE06-D3(BJ), 0.41 eV (255%) in rev-vdW-DF2, 0.01 eV (6%) in RPBE. An apparent activation energy of sticking is only a rough measure of the saddle's energy from the gas.", "In 94 random steps of this kind, a second search with two to four times the tries found a path more than 0.1 eV lower, or one with no barrier, in 6, where barriers averaged 1.0 eV. Six slower ones hadn't ended, and neither search can find a mechanism that wasn't among its routes.", "On our structures, mostly of non-metals, VASP's single points repeated 133 of r²SCAN+rVV10's barriers to 0.008 eV on average (1% of their mean size), and 159 reaction energies to 0.012 eV (1%). A finer k-mesh moved such values by under 0.01 eV on average (under 1%), and by 0.17 eV at most.", "Energies are electronic ones, extrapolated to no smearing, with no zero-point, thermal or entropy terms and no spin–orbit coupling. They hold for this slab and coverage, and the slab's size wasn't varied for this case."], "doubts": ["Some of these results are doubtful; see the notes after them."], "reacting_bonds": {"site_and_mechanism": "one Si atom bonds to the bare site", "bonds_to_form": ["Si120–C6"]}, "outcome": "No barrier was found along this path. DFT followed it downhill to the reacted state. It starts 0.52 eV below the reactants apart, with the gas's nearest atom 3.0 Å from one of the surface's.", "values": [{"quantity": "barrier from the path's start to its end", "definition": "No saddle was found, in r²SCAN+rVV10. The other methods didn't test that.", "eV": {"r²SCAN+rVV10": 0.0}}, {"quantity": "reaction energy", "definition": "The energy of the path's end less that of the reactants apart. It's negative where the step releases energy. The product is the minimum in which this path ends, and may not be the lowest.", "eV": {"r²SCAN+rVV10": -3.48, "CCSD(T) on a cluster": -3.39, "HSE06-D3(BJ)": -3.61, "rev-vdW-DF2": -3.24, "RPBE": -2.7, "ωB97M-V": -3.33}, "agreement": "The slab's 4 methods with dispersion agree on the sign, and span 0.37 eV, or 11% of r²SCAN+rVV10's value. RPBE, without dispersion, has the same sign as r²SCAN+rVV10.", "zero_point_term_to_add_eV": {"r²SCAN+rVV10": 0.14}}], "states": {"about": "All of these are r²SCAN+rVV10's, unless a key names another method. An atom's number is its place in the cell, and a bonded neighbour is any atom within about 1.3 times the sum of the covalent radii, which at a saddle can be a mere contact. Energies count from the surface before the step, with any arriving gas far away. Stiff vibrations are the harmonic ones above 1300 cm⁻¹, of the atoms around the reacting bonds alone. Atoms' moments are Hirshfeld's. A slab's gap and edges are those of the whole thin slab at its k-points, surface states and underside included, so they aren't the material's own. Those points omit Γ, so they can overstate even the slab's gap, and serve only to compare states. Where a molecule has no bound empty level, its LUMO is a state of its box. The dipole is the whole cell's, and is positive where its positive end is on top.", "in_order": [{"state": "the surface before the step", "is": "a minimum", "bonded_neighbours_Å": {"C6": "Si16 1.84, Si17 1.84, Si20 1.84"}, "bader_charges_e": {"C6": -2.32}, "moments_muB": {"cell": 1.0, "C6": 0.59}, "gap_eV": {"r²SCAN+rVV10": 1.29, "HSE06-D3(BJ)": 1.94}, "band_edges_from_the_vacuum_eV": {"r²SCAN+rVV10": {"highest_filled": -4.27, "lowest_empty": -2.98}, "HSE06-D3(BJ)": {"highest_filled": -4.63, "lowest_empty": -2.7}}, "dipole_e_Å": 1.06}, {"state": "the arriving gas", "is": "a molecule of SiH₂", "stiff_vibrations_per_cm": [2040, 2044], "bonded_neighbours_Å": {"Si120": "H122 1.52, H121 1.52"}, "bader_charges_e": {"Si120": 1.38}, "homo_lumo_gap_eV": {"r²SCAN+rVV10": 2.58, "HSE06-D3(BJ)": 3.01}}, {"state": "the path's start", "is": "no minimum, but the point from which DFT's free relaxation began, as the potential's search placed it", "energy_eV": -0.52, "lengths_Å": {"Si120–C6": 3.46}}, {"state": "the path's end", "is": "a minimum", "energy_eV": -3.48, "lengths_Å": {"Si120–C6": 1.86}, "stiff_vibrations_per_cm": [2157, 2173], "bonded_neighbours_Å": {"C6": "Si120 1.86, Si16 1.89, Si20 1.89, Si17 1.89", "Si120": "H121 1.49, H122 1.49, C6 1.86"}, "bader_charges_e": {"C6": -2.89, "Si120": 2.09, "sum over the atoms from the gas": 0.69}, "moments_muB": {"cell": 1.0, "Si120": 0.7}, "gap_eV": {"r²SCAN+rVV10": 2.08, "HSE06-D3(BJ)": 2.57}, "dipole_e_Å": 0.89}]}, "structures": {"about": "Positions in Å of the reacting groups and the atoms that hold them, with the vacuum along +z. The slab is periodic in its plane, so two bonded atoms may be printed a cell apart. The minima and saddles are r²SCAN+rVV10's.", "the path's start": "C6 3.55 3.07 15.55; Si16 4.45 1.52 15.08; Si17 1.76 3.08 15.08; Si20 4.45 4.63 15.08; Si120 3.66 3.07 19.01; H121 2.72 1.89 19.14; H122 2.55 4.11 19.14", "the path's end": "C6 3.55 3.07 15.70; Si16 4.44 1.54 15.05; Si17 1.77 3.08 15.06; Si20 4.44 4.61 15.05; Si120 3.58 3.08 17.55; H121 3.02 1.85 18.18; H122 2.89 4.25 18.17"}, "notes_on_the_results": {"doubts": ["The single point of the arriving gas has a force of 0.24 eV/Å, where the run that made its structure had 0.01."]}, "run_times": ["relaxations with the learned potential PET-MAD and D3(BJ) (119 atoms): 30 s on 8 vCPUs (Intel Xeon).", "search for the step's paths with the learned potential PET-MAD and D3(BJ) (122 atoms): 366 s on 16 vCPUs (AMD EPYC).", "r²SCAN+rVV10 relaxation in our DFT code, with the learned potential PET-MAD choosing the steps (119 atoms): 180 s on 16 vCPUs (AMD EPYC).", "r²SCAN+rVV10 single point in our DFT code, with a search for lower electronic states, 3 runs (119 to 122 atoms): 76 to 395 s each on 16 vCPUs (AMD EPYC, Intel Xeon).", "r²SCAN+rVV10 relaxation of a molecule in our DFT code, with the learned potential PET-MAD choosing the steps (3 atoms): 16 s on 8 vCPUs (AMD EPYC).", "r²SCAN+rVV10 single point of a molecule in our DFT code, with a search for lower electronic states (3 atoms): 55 s on 8 vCPUs (AMD EPYC).", "r²SCAN+rVV10 search for saddles and their ends in our DFT code, with the learned potential PET-MAD choosing the steps (122 atoms): 632 s on 16 vCPUs (Intel Xeon).", "rev-vdW-DF2 single point of a molecule in our DFT code, with a search for lower electronic states (3 atoms): 14 s on 8 vCPUs (AMD EPYC).", "RPBE single point of a molecule in our DFT code, with a search for lower electronic states (3 atoms): 8 s on 8 vCPUs (AMD EPYC).", "HSE06-D3(BJ) single point of a molecule in our DFT code, with a search for lower electronic states (3 atoms): 20 s on 8 vCPUs (AMD EPYC).", "ωB97M-V single point of a molecule in our DFT code, with a search for lower electronic states (3 atoms): 45 s on 8 vCPUs (AMD EPYC).", "rev-vdW-DF2 single point in our DFT code, with a search for lower electronic states, 2 runs (119 to 122 atoms): 53 to 92 s each on 16 vCPUs (AMD EPYC, Intel Xeon).", "RPBE single point in our DFT code, with a search for lower electronic states, 2 runs (119 to 122 atoms): 49 to 166 s each on 16 vCPUs (AMD EPYC, Intel Xeon).", "HSE06-D3(BJ) single point in our DFT code, with a search for lower electronic states (119 atoms): 13 s on one H200.", "ωB97M-V single point in our DFT code, with a search for lower electronic states (119 atoms): 35 s on one H200.", "HSE06-D3(BJ) single point in our DFT code, with a search for lower electronic states (122 atoms): 354 s on 16 vCPUs (AMD EPYC).", "ωB97M-V single point in our DFT code, with a search for lower electronic states (122 atoms): 1,818 s on 16 vCPUs (Intel Xeon).", "r²SCAN+rVV10 force constants by finite differences in our DFT code, 2 runs (119 to 122 atoms): 386 to 1,256 s each on 16 vCPUs (AMD EPYC, Intel Xeon).", "r²SCAN+rVV10 force constants by finite differences in our DFT code (3 atoms): 43 s on 8 vCPUs (AMD EPYC).", "single points of a molecule or a capped cluster in HSE06-D3(BJ), ωB97M-V, r²SCAN+rVV10, in a triple-zeta basis, in our DFT code, 3 runs (3 to 16 atoms): 4 to 25 s each on 8 vCPUs (AMD EPYC, AMD EPYC 9755, Intel Xeon).", "CCSD(T) of a molecule or a capped cluster in a triple-zeta basis, with MP2 in a quadruple-zeta one, in our DFT code, 3 runs (3 to 16 atoms): 5 to 403 s each on 8 vCPUs (AMD EPYC, AMD EPYC 9755, Intel Xeon)."]}